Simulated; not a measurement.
{"material": "amorphous SiO₂/largely crystalline HfO₂ with an oxide layer of 75% Sn and 25% La", "family": "dipole layers between amorphous silica and largely crystalline hafnia", "design": {"dopant": "Sn", "codopant": "La", "share": 25}, "added_cations_1e14_per_cm2": {"La": 1.81, "Sn": 5.44}, "method": "Learned potentials made this structure. NEP89 quenched the two films, and PET-MAD relaxed them, and then, with every mass set to 25 u, melted the middle of the stack at 5000 K, held it at 3200 K for 4.5 ps, cooled it to 1400 K in 9 ps and then to 100 K, and relaxed it. r²SCAN at 500 eV (PAW, Γ point, dipole correction) then relaxed it for up to 12 steps, towards 0.12 eV/Å. Atoms tagged 0 stayed where the potentials put them, and those tagged 2 moved as one body. The undoped stacks' and crystalline oxides' values were calculated beforehand in the DFT code, with the same PAW files. A threshold shift is the vacuum step of a blank, which is the same stack with a layer of HfO₂, less this stack's.", "check_against_measurements": "This method missed its check: for six elements, differences between mean shifts were 0.32 V off, where 0.25 was allowed and predicting no change gives 0.44. That supports a large change's direction, and not its size. The other quantities are unchecked. No measured shift was compared for Sn.", "limits": "There is no silicon channel, gate metal or fixed charge, and the layer was put at the interface by hand. The potentials have no explicit long-range electrostatics. PET-MAD's energies favour large dipoles more than r²SCAN's do, so it probably exaggerates differences between layers. The slab's free faces can set its gap. The melt's height is fixed by an assumed volume for each oxide, which the added thickness mostly repeats.", "note": "This is one small glass. Its step scatters from glass to glass by 0.6 to 1.2 V, depending on the layer, so only the mean of many is a prediction. A state's shares are as the DFT code divides it among the atoms, and another division would give other shares.", "zero_of_the_shifts": "The blank only adds HfO₂ to HfO₂, which should shift nothing, yet its vacuum step lies 0.26 ± 0.05 V from that of the stack with no layer, for an unknown cause. So the zero of these shifts is unsure by about that much, and those from the blank were mostly more negative than the measured ones. This layer's mean shift is negative from the blank and positive from the stack with no layer, so the calculation doesn't show which way it moves a threshold.", "threshold_shift_of_all_cells_V": {"mean": -0.218, "standard_error": 0.074, "cells": 124, "mean_from_the_stack_with_no_layer": 0.048}, "r2SCAN": {"vacuum_step_hafnia_less_silica_eV": -2.183, "slab_gap_eV": 3.103, "highest_filled_state_shares": {"O": 0.96, "Si": 0.03, "Hf": 0.0, "Sn": 0.01, "La": 0.0}, "lowest_empty_state_shares": {"O": 0.58, "Si": 0.01, "Hf": 0.09, "Sn": 0.31, "La": 0.02}, "threshold_shift_V": 0.481, "largest_force_left_eV_per_angstrom": 0.454, "dopants": {"La": {"effective_coordination_number": 4.74, "oxygen_bond_angstrom": 2.356, "share_of_its_oxygens_on_Si": 0.4, "share_of_its_oxygens_on_Hf": 0.5}, "Sn": {"effective_coordination_number": 5.23, "oxygen_bond_angstrom": 2.065, "share_of_its_oxygens_on_Si": 0.29, "share_of_its_oxygens_on_Hf": 0.54}}, "Si_O_Si_bridges": 43, "oxygens_on_one_Si": 10, "O_O_bonds": 0}, "structure_from_the_learned_potentials": {"cell_angstrom": [10.5, 10.5, 29.0], "elements": "O O O O O Si Si Si Si O Si Si O O O O O O O O Si Si O O Si Si O O O O Si O O Si Si O O Si O O Si Si Si Si O Si O O O O O O Si Si O O O Si O O O O O Si O O O O O Si O O Hf O Hf Hf Hf Hf O O O O O O O O O O O Hf O O O O O O O O O O O O O O Hf Hf Hf O O O O O Hf Hf Hf O O O O O Hf Hf Hf Hf Hf Hf O Hf O Hf Hf O O O O O Hf Hf O O Hf O O O O O O O Sn O O Sn O O Sn O O Sn Sn Sn O O La O La O O", "tags": "01101001111001001110010101100011110000111111101110000111000000000011100122111121112121122122212112121221121221212121121212212222112211112122211211111111111111111111111", "positions_angstrom": [[1.5, 6.109, 8.46], [10.193, 5.494, 12.175], [9.13, 9.568, 11.694], [9.453, 1.032, 5.133], [7.751, 9.131, 13.977], [4.208, 8.184, 6.138], [9.647, 2.476, 5.928], [8.611, 8.429, 12.743], [9.509, 2.39, 13.32], [3.438, 9.38, 10.345], [7.322, 3.965, 9.382], [3.072, 6.487, 8.327], [7.533, 4.379, 7.829], [9.807, 6.293, 9.746], [8.498, 3.562, 5.515], [2.8, 2.696, 7.452], [2.237, 1.762, 9.719], [0.816, 4.013, 10.3], [2.153, 7.715, 12.109], [9.347, 2.106, 7.491], [7.524, 4.675, 6.243], [10.016, 4.961, 10.67], [7.769, 8.031, 7.572], [3.52, 4.032, 10.316], [6.704, 9.218, 7.602], [0.306, 7.098, 8.796], [7.58, 7.348, 12.17], [3.265, 4.152, 5.368], [8.193, 6.123, 5.858], [9.105, 8.671, 5.332], [2.169, 3.153, 10.594], [5.487, 2.926, 11.699], [9.236, 0.582, 9.626], [6.306, 1.754, 10.961], [9.963, 10.041, 5.644], [0.976, 9.902, 5.125], [5.645, 8.907, 6.417], [2.952, 1.328, 8.317], [5.391, 0.418, 10.912], [2.259, 2.725, 12.161], [1.945, 3.503, 13.538], [2.468, 8.064, 10.554], [9.008, 0.6, 11.215], [4.95, 4.343, 11.057], [1.082, 8.275, 9.657], [2.338, 2.895, 5.896], [7.588, 1.173, 11.731], [3.411, 6.884, 9.877], [6.068, 4.825, 9.961], [3.351, 7.867, 7.491], [0.69, 3.065, 5.763], [9.98, 10.101, 7.267], [4.397, 5.188, 6.006], [4.748, 10.097, 9.694], [5.835, 9.115, 8.998], [4.897, 5.443, 12.219], [5.934, 4.643, 5.803], [2.359, 10.478, 5.74], [3.961, 5.355, 7.574], [3.424, 9.337, 5.318], [2.252, 0.192, 7.372], [2.692, 1.472, 5.145], [4.458, 0.77, 8.58], [8.807, 7.499, 6.465], [10.143, 7.243, 7.328], [4.354, 6.725, 5.391], [9.31, 1.211, 14.4], [8.66, 4.125, 10.299], [6.852, 2.394, 9.546], [9.003, 0.622, 8.048], [7.481, 0.161, 7.618], [2.69, 2.841, 14.827], [4.045, 5.059, 23.446], [5.195, 3.308, 23.871], [7.593, 8.739, 19.567], [5.774, 1.715, 19.632], [9.705, 6.372, 16.881], [0.303, 9.634, 17.795], [10.445, 3.318, 23.875], [0.26, 1.283, 18.483], [9.985, 8.037, 13.572], [9.34, 3.665, 19.65], [2.753, 3.316, 23.822], [6.008, 2.966, 15.309], [5.516, 5.059, 22.057], [7.724, 5.784, 17.458], [7.078, 6.868, 20.259], [5.515, 8.561, 22.055], [10.442, 10.317, 23.87], [2.455, 6.319, 16.876], [8.0, 10.315, 23.82], [8.042, 8.565, 21.863], [5.516, 1.562, 22.052], [6.418, 8.386, 17.889], [2.75, 10.312, 23.817], [7.695, 1.59, 18.808], [3.936, 4.967, 16.432], [2.794, 1.568, 21.862], [9.216, 5.5, 15.225], [2.793, 8.566, 21.858], [2.372, 9.964, 18.016], [5.192, 10.311, 23.867], [5.19, 6.809, 23.87], [9.332, 9.639, 19.274], [4.209, 4.789, 20.017], [1.381, 10.318, 22.344], [2.447, 1.483, 19.33], [8.044, 5.064, 21.865], [10.441, 6.814, 23.871], [0.716, 4.962, 17.39], [7.998, 6.818, 23.82], [5.166, 0.382, 16.453], [6.634, 3.312, 22.345], [9.315, 1.693, 19.815], [1.384, 3.318, 22.347], [1.282, 7.726, 17.978], [9.523, 6.151, 19.058], [8.045, 1.567, 21.864], [6.601, 10.29, 20.255], [8.002, 3.315, 23.822], [0.69, 5.014, 19.461], [4.043, 8.56, 23.443], [9.293, 8.564, 23.448], [7.741, 5.126, 19.459], [6.63, 6.811, 22.346], [9.296, 5.064, 23.449], [2.749, 6.816, 23.813], [4.048, 1.561, 23.446], [5.591, 5.398, 18.732], [4.108, 3.016, 16.293], [6.632, 10.313, 22.345], [0.265, 8.566, 22.058], [4.009, 2.889, 19.928], [6.547, 3.542, 20.302], [9.538, 8.352, 16.643], [2.755, 5.354, 18.855], [9.297, 1.567, 23.449], [2.322, 8.474, 19.734], [0.266, 1.57, 22.059], [2.794, 5.061, 21.86], [1.379, 6.815, 22.342], [4.132, 7.641, 16.537], [1.374, 3.205, 20.213], [0.264, 5.065, 22.056], [1.25, 6.736, 15.37], [4.105, 8.12, 19.195], [8.445, 3.036, 16.437], [8.284, 3.434, 13.372], [6.938, 1.615, 16.641], [8.147, 0.099, 16.697], [0.357, 3.171, 13.913], [0.894, 6.595, 13.336], [0.412, 10.493, 16.012], [1.354, 6.778, 20.345], [4.481, 9.482, 17.692], [4.252, 0.451, 19.259], [5.538, 2.57, 17.815], [9.149, 9.836, 15.194], [5.829, 6.531, 17.054], [7.627, 4.3, 15.058], [6.332, 5.964, 15.122], [9.993, 1.698, 11.915], [5.622, 7.177, 13.182], [1.498, 10.299, 20.278], [0.368, 2.402, 16.293], [2.608, 2.348, 17.51], [2.199, 5.08, 13.444]]}, "structure_after_r2SCAN": {"cell_angstrom": [10.5, 10.5, 29.0], "elements": "O O O O O Si Si Si Si O Si Si O O O O O O O O Si Si O O Si Si O O O O Si O O Si Si O O Si O O Si Si Si Si O Si O O O O O O Si Si O O O Si O O O O O Si O O O O O Si O O Hf O Hf Hf Hf Hf O O O O O O O O O O O Hf O O O O O O O O O O O O O O Hf Hf Hf O O O O O Hf Hf Hf O O O O O Hf Hf Hf Hf Hf Hf O Hf O Hf Hf O O O O O Hf Hf O O Hf O O O O O O O Sn O O Sn O O Sn O O Sn Sn Sn O O La O La O O", "tags": "01101001111001001110010101100011110000111111101110000111000000000011100122111121112121122122212112121221121221212121121212212222112211112122211211111111111111111111111", "positions_angstrom": [[1.5, 6.109, 8.46], [10.228, 5.593, 12.128], [9.01, 9.487, 11.692], [9.453, 1.032, 5.133], [7.91, 9.048, 14.145], [4.208, 8.184, 6.138], [9.647, 2.476, 5.928], [8.695, 8.389, 12.846], [9.69, 2.234, 13.316], [3.457, 9.367, 10.364], [7.331, 3.975, 9.38], [3.072, 6.487, 8.327], [7.533, 4.379, 7.829], [9.788, 6.271, 9.702], [8.498, 3.562, 5.515], [2.8, 2.696, 7.452], [2.202, 1.759, 9.683], [0.824, 4.01, 10.333], [2.201, 7.644, 12.122], [9.347, 2.106, 7.491], [7.524, 4.675, 6.243], [10.017, 4.974, 10.662], [7.769, 8.031, 7.572], [3.54, 4.043, 10.272], [6.704, 9.218, 7.602], [0.308, 7.099, 8.795], [7.707, 7.247, 12.324], [3.265, 4.152, 5.368], [8.193, 6.123, 5.858], [9.105, 8.671, 5.332], [2.192, 3.158, 10.53], [5.503, 2.938, 11.689], [9.237, 0.539, 9.628], [6.334, 1.771, 10.945], [9.963, 10.041, 5.644], [0.976, 9.902, 5.125], [5.645, 8.907, 6.417], [2.952, 1.328, 8.317], [5.436, 0.422, 10.901], [2.37, 2.63, 12.05], [2.129, 3.318, 13.456], [2.49, 8.037, 10.575], [9.002, 0.519, 11.212], [4.958, 4.361, 11.048], [1.089, 8.251, 9.692], [2.338, 2.895, 5.896], [7.646, 1.238, 11.714], [3.424, 6.872, 9.87], [6.087, 4.844, 9.969], [3.351, 7.867, 7.491], [0.69, 3.065, 5.763], [9.98, 10.101, 7.267], [4.397, 5.188, 6.006], [4.756, 10.097, 9.699], [5.839, 9.113, 9.001], [4.868, 5.433, 12.234], [5.934, 4.643, 5.803], [2.359, 10.478, 5.74], [3.961, 5.355, 7.574], [3.424, 9.337, 5.318], [2.252, 0.192, 7.372], [2.692, 1.472, 5.145], [4.458, 0.77, 8.58], [8.807, 7.499, 6.465], [10.143, 7.243, 7.328], [4.354, 6.725, 5.391], [9.029, 1.165, 14.361], [8.67, 4.117, 10.3], [6.852, 2.407, 9.526], [9.003, 0.622, 8.048], [7.481, 0.161, 7.618], [3.073, 2.703, 14.634], [4.851, 5.153, 23.162], [6.001, 3.402, 23.587], [8.385, 8.88, 19.225], [6.602, 1.823, 19.238], [10.504, 6.543, 16.741], [0.998, 9.805, 17.565], [11.251, 3.412, 23.591], [1.074, 1.382, 18.285], [10.166, 8.158, 13.608], [10.163, 3.779, 19.42], [3.559, 3.41, 23.538], [6.571, 3.116, 14.948], [6.321, 5.153, 21.773], [8.517, 5.914, 17.219], [7.847, 6.99, 19.947], [6.32, 8.655, 21.771], [11.247, 10.411, 23.586], [3.204, 6.329, 16.615], [8.805, 10.409, 23.537], [8.847, 8.659, 21.579], [6.322, 1.656, 21.768], [7.083, 8.54, 17.614], [3.556, 10.406, 23.534], [8.547, 1.783, 18.642], [4.324, 4.864, 15.96], [3.6, 1.662, 21.579], [9.947, 5.701, 14.967], [3.598, 8.66, 21.574], [3.07, 10.068, 17.66], [5.998, 10.405, 23.584], [5.996, 6.903, 23.586], [10.111, 9.898, 19.133], [4.987, 4.85, 19.734], [2.186, 10.412, 22.061], [3.249, 1.575, 19.083], [8.849, 5.158, 21.582], [11.247, 6.908, 23.587], [1.422, 5.022, 17.197], [8.804, 6.912, 23.537], [5.615, 0.522, 15.94], [7.439, 3.406, 22.062], [10.107, 1.75, 19.652], [2.189, 3.412, 22.063], [1.88, 7.834, 17.744], [10.301, 6.268, 18.876], [8.851, 1.661, 21.58], [7.388, 10.368, 19.961], [8.808, 3.409, 23.538], [1.446, 5.098, 19.258], [4.848, 8.654, 23.16], [10.099, 8.658, 23.165], [8.533, 5.213, 19.199], [7.435, 6.905, 22.062], [10.102, 5.158, 23.166], [3.554, 6.91, 23.53], [4.854, 1.655, 23.162], [6.328, 5.471, 18.408], [4.696, 2.923, 15.874], [7.437, 10.407, 22.061], [1.07, 8.66, 21.775], [4.818, 2.958, 19.635], [7.285, 3.668, 20.009], [10.038, 8.476, 16.694], [3.534, 5.435, 18.561], [10.102, 1.661, 23.166], [3.044, 8.55, 19.417], [1.072, 1.664, 21.775], [3.6, 5.155, 21.577], [2.184, 6.909, 22.058], [4.869, 7.626, 16.144], [2.197, 3.301, 19.958], [1.07, 5.159, 21.773], [1.791, 6.882, 15.278], [4.761, 8.177, 18.718], [9.046, 3.192, 16.176], [8.736, 3.511, 13.195], [7.577, 1.704, 16.045], [8.458, 0.091, 16.699], [0.627, 2.762, 13.948], [0.965, 6.517, 13.377], [0.709, 10.656, 15.8], [2.166, 6.854, 20.078], [5.139, 9.641, 17.296], [5.049, 0.52, 18.9], [6.29, 2.55, 17.425], [9.452, 9.795, 15.186], [6.625, 6.718, 16.872], [8.293, 4.503, 14.844], [6.934, 5.998, 15.012], [10.12, 1.424, 11.974], [5.72, 7.113, 13.272], [2.316, 10.38, 19.999], [1.045, 2.649, 16.308], [3.345, 2.431, 17.292], [2.151, 4.897, 13.49]]}, "run_times": ["melt and quench of 2 cells with the learned potential PET-MAD, 64 runs (167 atoms): 2,199 to 6,487 s each on 4 vCPUs (AMD EPYC, Intel Xeon).", "r²SCAN relaxation, 127 runs (167 atoms): 126 to 1,233 s each on 16 vCPUs (AMD EPYC, Intel Xeon).", "HSE06 single point, 4 runs (167 atoms): 661 to 1,401 s each on 16 vCPUs (AMD EPYC, Intel Xeon)."]}